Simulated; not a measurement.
{"formula": "La2ScZn", "space_group": "Imm2", "property": "Bader charges", "method": {"name": "r²SCAN, with Bader's analysis of the density", "program": "our DFT code", "known_error": "In our tests on over 100 crystals, our DFT code's and VASP's mean charges of an element differed by 0.01 e in the median, and by about 0.3 e at most, in perchlorates, where our DFT code's match a calculation with all the electrons."}, "notes": ["Sites are numbered by element in the order of the structure's list, and are given only where an element's atoms differ by 0.05 e or more.", "A Bader charge is not an oxidation state: in a salt it's usually smaller, and in an alloy it also counts how the atoms share the space.", "Our own script averages the atoms' charges, and gives any maximum of the density on a bond between two like atoms of a non-metal or metalloid to those atoms.", "Electrons between the atoms, as in an electride, count as an atom's unless the density has a maximum there."], "caution": "The crystal's structure or ground state is in some doubt; see the notes after the results.", "structure": {"cell": {"a": 3.689, "b": 5.436, "c": 11.29}, "sites": [["La", "2a", 0, 0, 0], ["La", "2b", 0, 0.5, 0.2077], ["Sc", "2a", 0, 0, 0.4221], ["Zn", "2b", 0, 0.5, 0.7378]], "relaxed_in": "r²SCAN", "starting_structure": "a calculated one from the Alexandria database"}, "values": {"mean_charges_e": {"La": 0.54, "Sc": 0.5, "Zn": -1.57}, "charges_of_unlike_sites_e": {"La1": 0.36, "La2": 0.72}, "mean_basin_volumes_Å3": {"La": 30.6, "Sc": 21.9, "Zn": 30.1}}, "ground_state": {"method": "r²SCAN", "program": "our DFT code", "energy_above_hull_meV_per_atom": 56, "magnetic_order": "antiferromagnetic", "kind_of_order_is_decided_in_this_method": false}, "notes_on_the_results": {"notes": ["The remaining notes are on the crystal's structure and ground state.", "The magnetic order is undecided, since the lowest states are too close to rank with confidence. Only some starts reach its moments, and DFT often gives such a metal moments that the real one lacks, so this one's may not be real."]}, "run_times": {"this_property": ["Our DFT code, r²SCAN single point with Bader charges (8 atoms, 972 k-points, spin-polarised): 6.5 min on 16 vCPUs (AMD EPYC)."]}}